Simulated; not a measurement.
{"formula": "CsPbInF6", "space_group": "Imma", "property": "effective masses", "method": {"name": "r²SCAN without spin–orbit coupling or phonons, as the bare bands' conductivity masses, averaged over each edge's carriers at 300 K", "program": "The DFT code and BoltzTraP2 26.3.1", "known_error": "Without spin–orbit coupling, masses in compounds of Tl, Pb, Bi, Po or At can be far off, and in our tests on two lead chalcogenides were about four times the measured ones or more."}, "notes": ["A carrier's mass is the harmonic mean over directions.", "The distance to the next band is the least at one k-point, among the states within 0.1 eV of the edge.", "Spin–orbit coupling on its heavy atoms can change the masses markedly.", "Values are capped at 50 mₑ. A heavier mass is only rough, and the interpolation's noise can make it far too light.", "Coordinates of k are in the reciprocal axes of the conventional cell.", "The remaining notes are on the crystal's structure and ground state.", "Without spin–orbit coupling, the gap in r²SCAN of a halide of Tl or Pb is typically about 10% too narrow.", "With spin–orbit coupling a gap in r²SCAN is usually too narrow, so it needn't be nearer the real one than the gap without."], "values": {"electron_mass_mₑ": 1.0, "electron_masses_by_direction_mₑ": {"along a": 0.91, "along b": 1.0, "along c": 1.3}, "electron_density_of_states_mass_mₑ": 1.0, "effective_density_of_conduction_states_at_300_K_per_cm3": 2.6e+19, "conduction_bottom_at": "zone-boundary point k = (0, 0, 1)", "distance_to_the_next_conduction_band_eV": 1.26, "hole_mass_mₑ": 2.6, "hole_masses_by_direction_mₑ": {"along b": 0.91, "along a": 29, "along c": "over 50"}, "hole_density_of_states_mass_mₑ": 8.1, "effective_density_of_valence_states_at_300_K_per_cm3": 5.8e+20, "valence_top_at": "zone-boundary point k = (0.5, 0, 0.5)", "distance_to_the_next_valence_band_eV": 0.62}, "structure": {"cell": {"a": 7.969, "b": 8.142, "c": 10.852}, "sites": [["Cs", "4e", 0, 0.25, 0.5991], ["Pb", "4a", 0, 0, 0], ["In", "4c", 0.25, 0.25, 0.25], ["F", "4e", 0, 0.25, 0.1873], ["F", "4e", 0, 0.25, 0.8842], ["F", "16j", 0.2244, 0.0724, 0.3834]], "relaxed_in": "r²SCAN", "starting_structure": "a calculated one from the Alexandria database"}, "ground_state": {"method": "r²SCAN", "program": "dft", "energy_above_hull_meV_per_atom": 37, "magnetic_order": "none"}, "notes_on_the_results": {"notes": ["Holes, whose edge lies at the zone-boundary point k = (0.5, 0, 0.5): 0.91 mₑ along b, 28.9 along a and 810 along c, with a harmonic mean of 2.63. Their density-of-states mass, with all bands and valleys, is 8.08 mₑ. At the edge's own wavevector, the next band lies 0.78 eV lower. Among the states within 0.1 eV of the edge, that vertical distance falls to about 0.62 eV."]}, "run_times": {"this_property": ["r²SCAN single point with band energies (18 atoms, 3×3×3 k-mesh, bands at 30 k-points): 17 s on 4 vCPUs (Intel Xeon).", "r²SCAN single point with band energies, 4 runs (18 atoms, 3×3×3 k-mesh): from 8 s (bands at 248 k-points) to 32 s (bands at 320 k-points) on 16 vCPUs, summing to 88 s.", "BoltzTraP2, band interpolation and Boltzmann transport (18 atoms, 3 bands, 436 irreducible k-points): 3 s on 4 vCPUs (AMD EPYC).", "Together these used 25 vCPU-minutes."]}}